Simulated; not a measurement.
{"formula": "AgF", "space_group": "P6_3/mmc", "property": "relaxed structure and formation energy", "method": {"name": "r²SCAN", "program": "dft", "known_error": "On oxides and halides in our tests, it missed measured formation enthalpies by 0.07 eV per atom and volumes by 1% on average. Its competing phases and elements may have used any of our builds. Put on one zero, their energies agreed within 0.13 meV per atom in nine of ten, but about one magnetic run in fifty ended in another state."}, "notes": ["The hull is built from a list of measured and predicted phases of these elements, in the same method. Most of those were relaxed by a learned potential and then loosely by DFT, which in a few left the potential's cell as it was.", "In our tests the cohesive energies of 22 transition metals missed by 0.4 eV per atom on average, and a compound carries its elements' errors in proportion.", "The formation energy is relative to fcc Ag and F₂ molecules.", "r²SCAN puts Cu's and Ag's filled d levels too high, so such a compound's gap is typically 1 to 2 eV too narrow, and can close."], "caution": "Some of these results are doubtful; see the notes after them.", "values": {"formation_energy_eV_per_atom": -1.159, "energy_above_hull_meV_per_atom": 0, "cohesive_energy_eV_per_atom": 3.03, "band_gap_eV": 0.24, "gap_is_direct": false, "least_direct_gap_eV": 0.72, "density_g_per_cm3": 7.43, "volume_Å3_per_atom": 14.17, "magnetic_order": "none", "dimensions_of_bonding": 3, "is_polar": false, "nearest_neighbours_Å": {"Ag–F": 2.45}, "neighbours": {"Ag": "6 F at 2.45 Å and 6 Ag at 3.15 Å [AgF₆ trigonal prism]", "F": "6 Ag at 2.45 Å"}, "lowest_mixture_of_other_formulas": [{"formula": "Ag5F4", "space_group": "C2/m", "share_of_atoms": 0.562, "formation_energy_eV_per_atom": -1.064, "structure_is_from": "our own calculations"}, {"formula": "Ag3F4", "space_group": "I-42d", "share_of_atoms": 0.438, "formation_energy_eV_per_atom": -1.241, "structure_is_by_analogy": true}], "energy_above_that_mixture_meV_per_atom": -18}, "measured": ["Measured on AgF (Fm-3m): band gap 2.8 eV (4.8 K).", "Measured on AgF (Fm-3m): band gap 2.8 eV.", "Measured on AgF (rocksalt, Fm-3m): band gap 2.8 eV (indirect).", "Measured on AgF (NaCl type, Fm-3m): cohesive energy 135.5 kcal/mol, or 2.938 eV per atom.", "Measured on AgF (Fm-3m): cohesive energy 571 kJ/mol (heats of formation).", "Measured on AgF (Fm-3m): density 7.076 g/cm³ (293 K).", "Measured on AgF (rock salt (B1), Fm-3m): density 7.076 g/cm³.", "Measured on AgF (fluorargyrite): formation enthalpy -48.9 kcal/mol (298 K).", "Measured on AgF (Fm-3m): smallest direct gap 4.63 eV (single crystal, direct transition at zone centre).", "Measured on AgF (Fm-3m): volume 14.89 Å³/atom (diffraction)."], "structure": {"cell": {"a": 3.155, "c": 6.577}, "sites": [["Ag", "2c", "1/3", "2/3", 0.25], ["F", "2a", 0, 0, 0]], "relaxed_in": "r²SCAN", "before_relaxation": {"source": "a calculated one from the Materials Cloud three-dimensional crystals database, as copied in the data set Massive Atomic Diversity", "space_group": "P6_3/mmc", "cell": {"a": 3.046, "c": 6.757}, "sites": [["Ag", "2c", "1/3", "2/3", 0.25], ["F", "2a", 0, 0, 0]]}}, "notes_on_the_results": {"notes": ["DFT reaches this structure both by itself and after a learned potential has taken the relaxation's first steps. No distortion of lower symmetry was looked for, except any that an order of spins or orbitals brings, so the crystal may be unstable against one.", "With a gap as narrow as this crystal's, r²SCAN can put the wrong valley lowest, as it does in Ge.", "Through its 6 F, Ag shares edges with 12 Ag, and corners with 6 Ag (Ag–F–Ag 180°).", "Another structure of this formula, one from OQMD in space group P2_1/m, lies 11 meV per atom above the crystal.", "Another structure of this formula, a measured one (COD 9008598) in space group Fm-3m, lies 20 meV per atom above the crystal.", "The relaxed crystal is itself among the listed phases, one from our own calculations.", "No lower state came from starting with parallel or opposed spins.", "The band gap is indirect, from M to Γ. The least direct gap lies at Γ."]}, "run_times": {"relaxation_and_ground_state": ["r²SCAN single point, 7 runs (4 atoms): from 4 s (256 k-points, light settings) to 7 s (256 k-points, spin-polarised, light settings) on 4 vCPUs (AMD EPYC), summing to 41 s.", "r²SCAN relaxation, 2 runs (4 atoms): 6 s (405 k-points, 5 steps) and 6 s (256 k-points, 6 steps) on 4 vCPUs (AMD EPYC).", "r²SCAN single point with band energies, 2 runs (4 atoms, 500 k-points): 6 s (bands at 33 k-points) and 7 s (bands at 185 k-points) on 4 vCPUs (AMD EPYC).", "Together these used 4.4 vCPU-minutes."]}}